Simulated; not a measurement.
{"formula": "NaLa(SO4)2", "space_group": "P-1", "property": "refractive index and optical absorption", "method": {"name": "r²SCAN by independent particles, moved to HSE06's gap, without excitons, local fields, phonons or spin–orbit coupling", "program": "dft", "known_error": "In our tests on 54 crystals with direct gaps over 1.2 eV, it missed the refractive index measured below the gap by 3% on average, while Abbe numbers were about a quarter too high, and absorption near the edge was often only half the measured."}, "notes": ["r²SCAN misplaces the f levels of La, so the transitions from or to them are unreliable.", "The onsets share the error of HSE06's gap. In our tests on 19 crystals other than halides to which it gave over 6 eV, HSE06 missed the measured gap, mostly an edge of absorption, by 0.65 eV on average, and was usually too narrow.", "Coordinates of k are in the reciprocal axes of the conventional cell.", "The remaining notes are on the crystal's structure and ground state.", "The gap in r²SCAN is typically 20 to 30% too narrow, by our tests."], "caution": "Some of these results are doubtful; see the notes after them.", "values": {"refractive_index_at_long_wavelengths": 1.64, "electronic_permittivity": 2.68, "refractive_index_at_589_nm": 1.65, "refractive_index_at_589_nm_by_polarisation": {"at 24° from c": 1.63, "at 32° from b": 1.65, "at 7° from a": 1.67}, "birefringence_at_long_wavelengths": 0.039, "birefringence_at_589_nm": 0.041, "abbe_number": 84, "onset_of_direct_absorption_at_1_per_μm_eV": 7.56, "onset_above_band_gap_eV": 0.05, "onset_of_direct_absorption_at_10_per_μm_eV": 7.86, "direct_absorption_at_589_nm_per_μm": 0, "efficiency_of_an_ideal_solar_cell_0.5_μm_thick_by_direct_absorption_percent": 0.0}, "structure": {"cell": {"a": 6.449, "b": 6.757, "c": 7.083, "alpha": 87.47, "beta": 88.37, "gamma": 77.68}, "sites": [["Na", "2i", 0.0812, 0.211, 0.1514], ["La", "2i", 0.3787, 0.2719, 0.6769], ["S", "2i", 0.1219, 0.7018, 0.3382], ["S", "2i", 0.3953, 0.8003, 0.8241], ["O", "2i", 0.013, 0.6224, 0.186], ["O", "2i", 0.0389, 0.2374, 0.5106], ["O", "2i", 0.2208, 0.8699, 0.2703], ["O", "2i", 0.2291, 0.9786, 0.8718], ["O", "2i", 0.3037, 0.542, 0.4087], ["O", "2i", 0.2965, 0.6273, 0.7967], ["O", "2i", 0.4398, 0.2515, 0.0313], ["O", "2i", 0.5019, 0.1365, 0.3548]], "relaxed_in": "r²SCAN", "starting_structure": "a calculated one from the Materials Project"}, "ground_state": {"method": "r²SCAN", "program": "dft", "energy_above_hull_meV_per_atom": 0, "magnetic_order": "none"}, "notes_on_the_results": {"notes": ["Every transition is moved up by 2.37 eV, which makes the least direct gap 7.51 eV, as in HSE06. That is also its band gap.", "The transition across r²SCAN's least direct gap, at the zone-boundary point k = (0.5, 0, 0.5), is weak: its Kane energy 2|p|²/m is 0.04 eV, as a mean over polarisations. The first transition at that point whose mean Kane energy is 1 eV or more lies 2.56 eV higher.", "Some polarisation reaches 1 per μm at 7.52 eV, and at 7.64 eV all of them do, a spread of 0.11 eV. The first polarisation lies at 23° from c and the last at 39° from a, 77° apart.", "Up to 15 eV, the mean ε₂, smoothed, has peaks of 0.89 at 8.1 eV, 2.8 at 10.3 eV and 4.4 at 13.0 eV.", "Spin–orbit coupling, which is left out, narrows the band gap by 0.06 eV, and may move the onsets by as much.", "The remaining notes are on the crystal's structure and ground state.", "Learned potentials relaxed some other structures of this formula and put them higher, and DFT didn't calculate them, so one may still be lower."]}, "run_times": {"this_property": ["HSE06 single point with band energies (24 atoms, 3×3×3 k-mesh, bands at 8 k-points): 26 s on 16 vCPUs (AMD EPYC).", "r²SCAN single point with independent-particle optics, 2 runs (24 atoms, 60 k-points): 17 s (1 k-point for the optics, 68 empty bands) and 3.8 min (92 empty bands) on 16 vCPUs (AMD EPYC).", "Together these used 72 vCPU-minutes."]}}